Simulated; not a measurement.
{"formula": "La2Si2O7", "space_group": "C2/m", "property": "point defect", "of": {"defect": "N on O's site", "site": ["O", "2c", 0, 0, 0.5]}, "method": {"name": "HSE06 supercell at one k-point, with the atoms held where r²SCAN left them after a search in PBEsol, and corrected for its size", "program": "VASP 6.6.1, with our DFT code for the band gap and the permittivities, and pydefect 0.10.1 for the correction"}, "notes": ["Charges from +1 to −1 were calculated, in a supercell of 66 atoms whose images lie 9.5 Å apart. There, at one mean-value k-point, away from Γ, VASP relaxed twelve defect structures with PBEsol, and then, with r²SCAN, the best at each charge that the defect held. A relaxation stops, often at its first step in the second functional, once it is predicted to gain under 4 meV more in the first or 8 meV in the second, and that gain is counted. One that runs out of steps may have up to 50 meV left. The size correction (after Kumagai and Oba) uses a static permittivity of 9.8 to 11.5 by axis. Of three sites it is on the one that is lowest at a charge of −1, by 0.52 and 0.68 eV in PBEsol. Its other charges were started only there, and on another site its levels may differ.", "Each charge's spin was chosen at a k-point that splits degenerate levels, and in PBEsol unless another came close there, so a higher one may be the true one. Only the nearest neighbours are listed, so longer bonds may be left out.", "The remaining notes are on the crystal's structure and ground state.", "The gap in r²SCAN is typically 20 to 30% too narrow, by our tests."], "caution": "Some of these results are doubtful; see the notes after them.", "structure": {"cell": {"a": 7.269, "b": 9.497, "c": 4.771, "beta": 100.81}, "sites": [["La", "4g", 0, 0.3029, 0], ["Si", "4i", 0.2116, 0, 0.4194], ["O", "2c", 0, 0, 0.5], ["O", "4i", 0.3647, 0, 0.7146], ["O", "8j", 0.2344, 0.1415, 0.2347]], "relaxed_in": "r²SCAN", "starting_structure": "a calculated one from the Alexandria database"}, "values": {"host_band_gap_eV": 6.22, "stable_charges": [1, 0, -1], "transition_levels": [{"charges": "+1/0", "above_valence_band_eV": 1.19, "below_conduction_band_eV": 5.04}, {"charges": "0/-1", "above_valence_band_eV": 2.41, "below_conduction_band_eV": 3.82}]}, "ground_state": {"method": "r²SCAN", "program": "our DFT code", "energy_above_hull_meV_per_atom": 62, "magnetic_order": "none"}, "notes_on_the_results": {"notes": ["VASP then ran HSE06 on three of the defect's structures and on the perfect cell, with the atoms held. Those are the states that were stable in r²SCAN or might become so, and the hybrid hasn't tested any other charge. The valence-band top is the perfect cell's highest level, moved by r²SCAN's step from its k-point to the true top, and the gap of 6.2 eV is HSE06's by our DFT code.", "As the Fermi level rises through the gap, the defect's charge goes from +1 to 0, then −1. (+1/0) lies 1.19 eV above the valence-band top and 5.04 eV below the conduction-band bottom. (0/−1) lies 2.41 eV above the valence-band top and 3.82 eV below the conduction-band bottom.", "Counting from the valence-band top, the study from r²SCAN's energies, in the same gap, has (+1/0) at 1.19 eV; (0/−1) at 2.38 eV.", "At a charge of −1, it has 2 Si at 1.69 Å, where O had 2 Si at 1.65 Å, and lies 0.6 Å off the site. At a charge of 0, with one unpaired electron and 77% of the atoms' spin on one N, it has 2 Si at 1.74 Å, where O had 2 Si at 1.65 Å, and lies 0.3 Å off the site. At a charge of +1, with two unpaired electrons and 73% of the atoms' spin on one N, it has 2 Si at 1.81 Å, where O had 2 Si at 1.65 Å.", "Much of the conduction-band bottom lies on La, whose 4f levels r²SCAN misplaces, so the defect's levels are less sure than usual.", "HSE06 often makes so wide a gap too narrow, by a few tenths of an eV or, in the widest, by over 2 eV, so levels may lie further from one edge or both than is given, and one just inside the true gap may be missed.", "The remaining notes are on the crystal's structure and ground state.", "The crystal lies 62 meV per atom above another structure of this formula, in space group P4_1."], "on_the_method": {"known_error": "Only two deep acceptors' levels were checked, which were 0.06 and 0.13 eV deeper than measured."}}, "run_times": {"this_property": ["Our DFT code, r²SCAN single point (11 atoms, 75 k-points): 8 s on 4 vCPUs (AMD EPYC).", "Our DFT code, HSE06 single point with band energies (11 atoms, 36 k-points, bands at 3 k-points): 42 s on 16 vCPUs (AMD EPYC).", "Our DFT code, r²SCAN single point with band energies (11 atoms, 135 k-points, bands at 4 k-points): 10 s on 4 vCPUs (AMD EPYC).", "Our DFT code, r²SCAN DFPT Γ-point phonons, permittivity and Born charges with their ground state (11 atoms, 75 k-points, further k-points of its own for the field's response): 17 s on 16 vCPUs (AMD EPYC).", "pydefect, finite-size charge corrections, 12 runs: 2 to 3 s each on 4 vCPUs (Intel Xeon), summing to 26 s.", "Its runs, timed or not, include those on the perfect crystal, and the semilocal search for the defect's structures."]}}